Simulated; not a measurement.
{"title": "Sn (second layer) + Si (top layer) → Sn (top layer) + Si (second layer), on Si(001)-2×1, strained by −3.0% in its plane", "sort": "direct exchange between the top two layers", "process": "epitaxy on Si from the vapour, or its doping, pretreatment or contamination", "equation": "Sn (second layer) + Si (top layer) → Sn (top layer) + Si (second layer)", "surface": "Si(001)-2×1, strained by −3.0% in its plane: rows of dimers, eight to a cell. It is clean.", "series": [{"series": "direct exchange between the top two layers, as the dopant changes (crystal: Si; face: (001)-2×1; cover: none; strain: strained by −3.0% in its plane)", "what_changes": "the dopant", "here": "Sn"}, {"series": "direct exchange between the top two layers, as the strain changes (dopant: Sn; crystal: Si; face: (001)-2×1; cover: none)", "what_changes": "the strain", "here": "strained by −3.0% in its plane"}, {"series": "direct exchange between the top two layers, as the cover changes (dopant: Sn; crystal: Si; face: (001)-2×1; strain: strained by −3.0% in its plane)", "what_changes": "the cover", "here": "none"}], "method": {"slab": "The slab has 7 atomic layers, and was built, before its strain, at the bulk's r²SCAN+rVV10 lattice constants. Its lowest two layers are held, as is the underside's ending of H. The top's reconstruction and cover were chosen, and weren't tested against others. For this record DFT relaxed all but the 64 held atoms of the slab's 144 (SnSi₁₁₁H₃₂), in a periodic cell of 14.91 by 14.91 Å at 90° (2.22 nm²) that is 22.5 Å high.", "dft": "Plane-wave PAW DFT in our DFT code, with a cutoff of 510 eV (around which the plane waves fade out), the single k-point (0.25, 0.25), Gaussian smearing of 0.02 eV and a dipole correction. Structures were converged on r²SCAN+rVV10's own forces, to 0.03 eV/Å unless a doubt says otherwise, by our optimiser, in which a learned potential only chooses the next point. Each energy is then a single point with a search for lower electronic states, magnetic ones included. The values in HSE06-D3(BJ), rev-vdW-DF2 and RPBE are such single points on r²SCAN+rVV10's structures, and not those methods' own minima or saddles. RPBE has no dispersion term, so can put a state that dispersion binds, as it does a large adsorbed molecule, far too high.", "search": "Paths were searched with the potential PET-MAD (PET-MAD-S 1.6, learned from r²SCAN without spin), with D3(BJ) added. It relaxed 32 chains of images to 2 given ends, and found 32 paths, repeats included. 3 of the lowest paths were then tried in DFT. The record gives one that runs downhill from the gas if there is one, and otherwise the lowest, preferring those without side reactions. Each saddle has a negative curvature in DFT, and was followed down on both sides. A lower path, or another reaction altogether, may exist.", "zero_point_terms": "They are harmonic, from the vibrations of 7 atoms at and around the reacting bonds, with all the others held. Each is for r²SCAN+rVV10's own states, and needn't suit a method whose value is between others. ", "warnings": "The optimiser's points go through the program's interface for dynamics, which can warn of a trajectory's energy whenever the search jumps to an unrelated structure. A real change of electronic state at a given structure shows against its single point, and is then listed as a doubt."}, "known_errors": ["This sort of step hasn't been checked against measurements. Where 17 of our saddles' energies from the gas were set against experiments, mostly for small molecules on silicon and metals, r²SCAN+rVV10 was off by 0.38 eV on average (70% of their mean size), and too low in 16. On the same structures the error was 0.30 eV (55%) in rev-vdW-DF2, 0.28 eV (51%) in RPBE.", "In 94 random steps of this kind, a second search with two to four times the tries found a path more than 0.1 eV lower, or one with no barrier, in 6, where barriers averaged 1.0 eV. Six slower ones hadn't ended, and neither search can find a mechanism that wasn't among its routes.", "On our structures, mostly of non-metals, VASP's single points repeated 133 of r²SCAN+rVV10's barriers to 0.008 eV on average (1% of their mean size), and 159 reaction energies to 0.012 eV (1%). A finer k-mesh moved such values by under 0.01 eV on average (under 1%), and by 0.17 eV at most.", "Energies are electronic ones, extrapolated to no smearing, with no zero-point, thermal or entropy terms and no spin–orbit coupling. They hold for this slab and coverage, and the slab's size wasn't varied for this case."], "reacting_bonds": {"site_and_mechanism": "the two bonded atoms swap places directly, with no adatom or vacancy to help"}, "outcome": "4 saddles were found on the path.", "values": [{"quantity": "barrier", "definition": "The energy of saddle 1 less that of the surface before the step. It's the path's largest rise from a minimum to a later saddle.", "eV": {"r²SCAN+rVV10": 0.93, "HSE06-D3(BJ)": 1.04, "rev-vdW-DF2": 0.82, "RPBE": 0.91}, "agreement": "The slab's 3 methods with dispersion span 0.22 eV, or 24% of r²SCAN+rVV10's value.", "zero_point_term_to_add_eV": {"r²SCAN+rVV10": -0.02}}, {"quantity": "reverse barrier", "definition": "The energy of saddle 1 less that of the path's end. It's the largest such rise on the way back from the path's end.", "eV": {"r²SCAN+rVV10": 1.76, "HSE06-D3(BJ)": 1.89, "rev-vdW-DF2": 1.68, "RPBE": 1.8}, "agreement": "The slab's 3 methods with dispersion span 0.21 eV, or 12% of r²SCAN+rVV10's value.", "zero_point_term_to_add_eV": {"r²SCAN+rVV10": -0.03}}, {"quantity": "reaction energy", "definition": "The energy of the path's end less that of the surface before the step. It's negative where the step releases energy. The product is the minimum in which this path ends, and may not be the lowest.", "eV": {"r²SCAN+rVV10": -0.83, "HSE06-D3(BJ)": -0.84, "rev-vdW-DF2": -0.87, "RPBE": -0.89}, "agreement": "The slab's 3 methods with dispersion agree on the sign, and span 0.04 eV, or 5% of r²SCAN+rVV10's value. RPBE, without dispersion, has the same sign as r²SCAN+rVV10.", "zero_point_term_to_add_eV": {"r²SCAN+rVV10": 0.01}}], "rate_constants": {"about": "log₁₀ of rates in s⁻¹ over one saddle at one site, by harmonic transition-state theory. Each takes its method's energies, and r²SCAN+rVV10's quantum vibrations of the atoms that the zero-point terms cover, with those under 50 cm⁻¹ raised to that. The spread is that of the methods with dispersion. It isn't the whole error, since tunnelling, other paths, anharmonic motion and the other atoms' entropy are left out. None is given where a barrier is too low for the theory, or from a molecule that the method binds by under 3kT. They haven't been checked against measurements, and aren't rates of growth or etching.", "tables": [{"of": "From the surface before the step over saddle 1. ", "rates": [{"celsius": 400, "log10_per_second": {"r²SCAN+rVV10": 6.3, "HSE06-D3(BJ)": 5.4, "rev-vdW-DF2": 7.1, "RPBE": 6.4}, "spread_in_decades": 1.7}, {"celsius": 600, "log10_per_second": {"r²SCAN+rVV10": 7.9, "HSE06-D3(BJ)": 7.2, "rev-vdW-DF2": 8.5, "RPBE": 8.0}, "spread_in_decades": 1.3}, {"celsius": 800, "log10_per_second": {"r²SCAN+rVV10": 8.9, "HSE06-D3(BJ)": 8.3, "rev-vdW-DF2": 9.4, "RPBE": 8.9}, "spread_in_decades": 1.1}, {"celsius": 1000, "log10_per_second": {"r²SCAN+rVV10": 9.5, "HSE06-D3(BJ)": 9.1, "rev-vdW-DF2": 10.0, "RPBE": 9.6}, "spread_in_decades": 0.9}]}, {"of": "Backwards from the path's end over saddle 1. ", "rates": [{"celsius": 400, "log10_per_second": {"r²SCAN+rVV10": 0.1, "HSE06-D3(BJ)": -0.8, "rev-vdW-DF2": 0.7, "RPBE": -0.2}, "spread_in_decades": 1.5}, {"celsius": 600, "log10_per_second": {"r²SCAN+rVV10": 3.2, "HSE06-D3(BJ)": 2.4, "rev-vdW-DF2": 3.6, "RPBE": 2.9}, "spread_in_decades": 1.2}, {"celsius": 800, "log10_per_second": {"r²SCAN+rVV10": 5.0, "HSE06-D3(BJ)": 4.5, "rev-vdW-DF2": 5.4, "RPBE": 4.8}, "spread_in_decades": 0.9}, {"celsius": 1000, "log10_per_second": {"r²SCAN+rVV10": 6.3, "HSE06-D3(BJ)": 5.8, "rev-vdW-DF2": 6.7, "RPBE": 6.2}, "spread_in_decades": 0.9}]}]}, "notes": ["HSE06-D3(BJ)'s values are less sure, since the program warned of the surface before the step, saddle 1, saddle 2, saddle 3, saddle 4 and the path's end (dispersion reference change)."], "states": {"about": "All of these are r²SCAN+rVV10's, unless a key names another method. An atom's number is its place in the cell, and a bonded neighbour is any atom within about 1.3 times the sum of the covalent radii, which at a saddle can be a mere contact. Energies count from the surface before the step, with any arriving gas far away. An imaginary wavenumber is from DFT's curvature along a direction that the optimiser's model gave, so its size is a lower limit. Bader's charges are left out where their basins were doubtful, and on a slab with covalent bonds between like atoms, where their signs can mislead. Löwdin's are on another scale, and are too positive by the electrons that their orbitals miss, as their mean shows. Atoms' moments are Hirshfeld's. A slab's gap and edges are those of the whole thin slab at its k-points, surface states and underside included, so they aren't the material's own. Those points omit Γ, so they can overstate even the slab's gap, and serve only to compare states. The dipole is the whole cell's, and is positive where its positive end is on top.", "in_order": [{"state": "the surface before the step", "is": "a minimum", "energy_eV": 0.0, "bonded_neighbours_Å": {"Si7": "Si8 2.35, Si19 2.39, Sn23 2.57", "Sn23": "Si11 2.50, Si38 2.56, Si7 2.57, Si39 2.67"}, "loewdin_charges_e": {"Si7": -0.13, "Sn23": 0.2, "mean of all atoms": 0.04}, "gap_eV": {"r²SCAN+rVV10": 0.85, "HSE06-D3(BJ)": 1.27}, "band_edges_from_the_vacuum_eV": {"r²SCAN+rVV10": {"highest_filled": -5.39, "lowest_empty": -4.54}, "HSE06-D3(BJ)": {"highest_filled": -5.59, "lowest_empty": -4.32}}, "dipole_e_Å": -0.27}, {"state": "the path's start", "is": "a minimum", "energy_eV": 0.0}, {"state": "saddle 1", "is": "a saddle", "energy_eV": 0.93, "imaginary_wavenumber_per_cm": 158, "bonded_neighbours_Å": {"Si7": "Si8 2.28, Si19 2.30, Sn23 2.56", "Sn23": "Si7 2.56, Si11 2.57, Si38 2.71"}, "loewdin_charges_e": {"Si7": 0.06, "Sn23": 0.14, "mean of all atoms": 0.04}, "moments_muB": {"cell": 0.0, "Si12": 0.29, "Sn23": -0.29, "Si7": 0.2}, "gap_eV": {"r²SCAN+rVV10": 0.36, "HSE06-D3(BJ)": 0.58}, "dipole_e_Å": -0.19, "other_bonds_since_the_reactants": "Si11–Si39 formed, and Sn23–Si39 parted"}, {"state": "intermediate 1", "is": "a minimum", "energy_eV": 0.63, "other_bonds_since_the_reactants": "Si11–Si39 and Si12–Si39 formed, and Sn23–Si39 parted"}, {"state": "saddle 2", "is": "a saddle", "energy_eV": 0.64, "imaginary_wavenumber_per_cm": 32, "bonded_neighbours_Å": {"Si7": "Si8 2.32, Si19 2.36, Si39 2.71, Sn23 2.63", "Sn23": "Si11 2.61, Si7 2.63, Si38 2.82, Si22 3.20"}, "loewdin_charges_e": {"Si7": 0.1, "Sn23": 0.12, "mean of all atoms": 0.04}, "gap_eV": {"r²SCAN+rVV10": 0.7, "HSE06-D3(BJ)": 0.99}, "dipole_e_Å": -0.1, "other_bonds_since_the_reactants": "Si7–Si39 and Si22–Sn23 formed, and Sn23–Si39 parted"}, {"state": "intermediate 2", "is": "a minimum", "energy_eV": 0.56, "other_bonds_since_the_reactants": "Si7–Si39 formed, and Sn23–Si39 parted"}, {"state": "saddle 3", "is": "a saddle", "energy_eV": 0.72, "imaginary_wavenumber_per_cm": 67, "bonded_neighbours_Å": {"Si7": "Si39 2.41, Si19 2.42, Si8 2.51, Si38 2.68, Sn23 2.60", "Sn23": "Si7 2.60, Si11 2.65, Si38 3.21"}, "loewdin_charges_e": {"Si7": 0.04, "Sn23": 0.25, "mean of all atoms": 0.04}, "gap_eV": {"r²SCAN+rVV10": 0.66, "HSE06-D3(BJ)": 0.97}, "dipole_e_Å": -0.11, "other_bonds_since_the_reactants": "Si7–Si38 and Si7–Si39 formed, and Sn23–Si38 and Sn23–Si39 parted"}, {"state": "intermediate 3", "is": "a minimum", "energy_eV": 0.07, "other_bonds_since_the_reactants": "Si7–Si38 and Si7–Si39 formed, and Sn23–Si38 and Sn23–Si39 parted"}, {"state": "saddle 4", "is": "a saddle", "energy_eV": 0.4, "imaginary_wavenumber_per_cm": 64, "bonded_neighbours_Å": {"Si7": "Si39 2.30, Si38 2.34, Si11 2.52, Sn23 2.64", "Sn23": "Si7 2.64, Si11 2.75, Si8 2.76"}, "loewdin_charges_e": {"Si7": 0.03, "Sn23": 0.2, "mean of all atoms": 0.04}, "moments_muB": {"cell": 0.0, "Si12": 0.46, "Si19": -0.18}, "gap_eV": {"r²SCAN+rVV10": 0.4, "HSE06-D3(BJ)": 0.65}, "dipole_e_Å": -0.12, "other_bonds_since_the_reactants": "Si7–Si11, Si7–Si38, Si7–Si39 and Si8–Sn23 formed, and Si7–Si8, Si7–Si19, Sn23–Si38 and Sn23–Si39 parted"}, {"state": "the path's end", "is": "a minimum", "energy_eV": -0.83, "bonded_neighbours_Å": {"Si7": "Si11 2.29, Si38 2.34, Si39 2.35, Sn23 2.66", "Sn23": "Si7 2.66, Si19 2.66, Si8 2.67"}, "loewdin_charges_e": {"Si7": -0.04, "Sn23": 0.04, "mean of all atoms": 0.04}, "gap_eV": {"r²SCAN+rVV10": 0.83, "HSE06-D3(BJ)": 1.26}, "dipole_e_Å": -0.21, "other_bonds_since_the_reactants": "Si7–Si11, Si7–Si38, Si7–Si39, Si8–Sn23 and Si19–Sn23 formed, and Si7–Si8, Si7–Si19, Si11–Sn23, Sn23–Si38 and Sn23–Si39 parted"}]}, "structures": {"about": "Positions in Å of the reacting groups and the atoms that hold them, with the vacuum along +z. The slab is periodic in its plane, so two bonded atoms may be printed a cell apart. The minima and saddles are r²SCAN+rVV10's.", "the path's start": "Si7 8.12 3.35 15.75; Si8 10.22 3.74 14.76; Si11 8.55 7.46 14.83; Si19 7.60 1.85 13.95; Si22 3.54 5.69 13.93; Sn23 7.35 5.33 14.30; Si38 5.45 5.57 12.61; Si39 9.32 5.64 12.51", "saddle 1": "Si7 8.22 3.60 15.00; Si8 10.49 3.72 14.92; Si11 8.42 7.13 14.51; Si19 7.54 1.69 13.89; Si22 3.51 5.65 13.82; Sn23 6.55 5.52 15.22; Si38 5.55 5.52 12.71; Si39 9.26 5.80 12.63", "saddle 2": "Si7 8.24 4.03 14.65; Si8 10.49 3.69 15.07; Si11 8.05 7.06 14.54; Si19 7.56 1.91 13.85; Si22 3.55 5.71 13.84; Sn23 6.24 5.47 15.55; Si38 5.64 5.58 12.80; Si39 9.28 5.66 12.76", "saddle 3": "Si7 7.78 4.52 14.21; Si8 10.16 3.98 14.78; Si11 8.32 7.33 14.90; Si19 7.43 2.16 13.79; Si22 3.66 5.66 13.91; Sn23 6.35 5.88 15.91; Si38 5.73 5.51 12.78; Si39 9.34 5.48 12.64", "saddle 4": "Si7 7.62 5.28 13.85; Si8 10.15 3.98 14.92; Si11 8.19 7.26 15.30; Si19 7.45 2.13 13.92; Si22 3.68 5.68 13.98; Sn23 7.96 4.75 16.41; Si38 5.62 5.54 12.65; Si39 9.43 5.51 12.45", "the path's end": "Si7 7.52 5.51 13.97; Si8 10.32 3.73 14.80; Si11 8.45 7.48 14.68; Si19 7.52 1.94 13.97; Si22 3.64 5.71 13.97; Sn23 7.89 3.72 15.91; Si38 5.59 5.61 12.66; Si39 9.32 5.56 12.45"}, "run_times": ["r²SCAN+rVV10 relaxation in our DFT code, with the learned potential PET-MAD choosing the steps, 5 runs (144 atoms): 69 to 269 s each on 16 vCPUs (AMD EPYC, Intel Xeon).", "r²SCAN+rVV10 single point in our DFT code, with a search for lower electronic states, 21 runs (144 atoms): 127 to 841 s each on 16 vCPUs (AMD EPYC, Intel Xeon).", "search for the step's paths with the learned potential PET-MAD and D3(BJ) (144 atoms): 3,396 s on 16 vCPUs (Intel Xeon).", "r²SCAN+rVV10 search for saddles and their ends in our DFT code, with the learned potential PET-MAD choosing the steps, 2 runs (144 atoms): 6,016 to 18,244 s each on 16 vCPUs (AMD EPYC).", "rev-vdW-DF2 single point in our DFT code, with a search for lower electronic states (144 atoms): 74 s on 16 vCPUs (Intel Xeon).", "RPBE single point in our DFT code, with a search for lower electronic states (144 atoms): 65 s on 16 vCPUs (AMD EPYC).", "HSE06-D3(BJ) single point in our DFT code, with a search for lower electronic states (144 atoms): 20 s on one H200.", "rev-vdW-DF2 single points on 5 structures in our DFT code, with a search for lower electronic states (144 atoms): 804 s on 16 vCPUs (AMD EPYC).", "RPBE single points on 5 structures in our DFT code, with a search for lower electronic states (144 atoms): 454 s on 16 vCPUs (AMD EPYC).", "HSE06-D3(BJ) single points on 5 structures in our DFT code, with a search for lower electronic states (144 atoms): 148 s on one H200.", "r²SCAN+rVV10 force constants by finite differences in our DFT code, 6 runs (144 atoms): 413 to 2,441 s each on 16 vCPUs (AMD EPYC)."]}